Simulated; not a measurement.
{"formula": "Pt2ZrGa", "space_group": "Cmcm", "property": "dilute substitutional solute", "of": {"solute": "Mn"}, "method": {"name": "r²SCAN supercell, relaxed in a fixed cell and corrected for its strain", "program": "dft", "known_error": "In pure non-magnetic metals, plain r²SCAN missed 22 measured heats of solution by 0.13 eV on average and up to 0.5, 32 changes of volume by 0.6 Å³ and up to 3.8, with transition metals' the worst, and 18 bindings with a vacancy by 0.07 eV and up to 0.2, and all three heats at saturation were 0.3 to 0.7 eV too high; no compound was checked."}, "notes": ["One atom of Mn took the place of one of Zr or Ga or Pt in a supercell of 48 atoms that repeats every 10.3 Å, and the atoms were relaxed in the fixed cell. Each of three unlike sites was calculated.", "The values leave out spin–orbit coupling."], "structure": {"cell": {"a": 3.653, "b": 10.254, "c": 7.146}, "sites": [["Pt", "8f", 0, 0.1296, 0.0492], ["Zr", "4c", 0, 0.4543, 0.25], ["Ga", "4c", 0, 0.7358, 0.25]], "relaxed_in": "r²SCAN", "starting_structure": "a calculated one from the Alexandria database"}, "values": {"replaces": "Zr", "heat_of_solution_from_its_element_eV": -0.2, "chemical_potential_of_the_replaced_atom_for_that_heat_from_its_element_eV": -1.97, "heat_of_solution_at_saturation_eV": 0.49, "change_of_volume_Å3_per_solute_atom": -3.4, "solute_moment_μB": 4.2}, "ground_state": {"method": "r²SCAN", "program": "dft", "energy_above_hull_meV_per_atom": 34, "magnetic_order": "none"}, "notes_on_the_results": {"notes": ["Its heat of solution on Zr is −0.20 eV, counted from antiferromagnetic δ-Mn (space group Im-3m, lower in r²SCAN than its usual form), so dissolving it gives off heat. That is for the growth of the host that favours the solute most, with a chemical potential, counted from the element at 0 K, of −1.97 eV for Zr, in equilibrium with solid PtGa from Alexandria and solid ZrPt₃ from the Materials Project. The heat would be 0.42 eV on Ga and 0.44 eV on Pt, in the growth that favours each. So those differences needn't be site preferences. The Mn prefers the site of Zr to that of Ga by 0.76 eV where the host is grown poorest in Zr, the site of Zr to that of Ga by 0.19 eV where it is poorest in Ga, and the site of Zr to that of Pt by 0.49 eV where it is poorest in Pt. At saturation the heat on Zr is 0.49 eV, with chemical potentials, counted from the elements at 0 K, of −0.58 eV for Mn and −1.86 eV for Zr, in equilibrium with solid PtGa from Alexandria and solid MnPt from the Materials Project. That heat depends on how stable solid PtGa really is, for which only a predicted structure was used. The higher the heat at saturation, the less dissolves.", "With the Mn on Zr, relaxing moves the nearest atoms: 3 Ga by 0.11 Å inwards on average; 8 Pt by 0.02 Å outwards on average. The Mn ends 0.12 Å off the site, and as nearest neighbours has 3 Ga at 2.69 to 2.86 Å and 8 Pt at 2.92 to 2.96 Å. By the cell's stress and the host's bulk modulus, each atom of Mn would shrink the crystal by 3.4 Å³, or 20% of a mean atom's volume. The Mn has a moment of 4.24 μB. A real solute's may fluctuate or be screened, which this calculation can't show, and its size and heat depend on it. The cell has a net moment of 4.60 μB, along the solute's.", "On Ga the Mn would change the volume by +1.4 Å³, has a moment of 3.97 μB, and has 6 Pt at 2.59 Å and 3 Zr at 2.87 to 2.91 Å. On Pt it would change the volume by +0.6 Å³, has a moment of 3.64 μB, and has 3 Ga at 2.53 to 2.58 Å, 4 Pt at 2.66 to 2.97 Å and 4 Zr at 3.04 Å.", "No site between the atoms was calculated. Each cell was relaxed again after the Mn had been pushed 0.3 Å off its place, so that no symmetry could hold it. That gained no more than 0.02 eV. A lower form may still have been missed. Zero-point motion and the entropy of vibrations are left out.", "The remaining notes are on the crystal's structure and ground state.", "The crystal lies 34 meV per atom above another structure of this formula, one from our own calculations in space group P6_3/mmc."]}, "run_times": {"this_property": ["Choice of a supercell: 3 s on 16 vCPUs (Intel Xeon).", "r²SCAN single point, 9 runs: from 10 s (8 atoms, 1,152 k-points) to 7.0 min (48 atoms, 192 k-points, spin-polarised) on 16 vCPUs, summing to 22 min.", "r²SCAN relaxation in a fixed cell, 12 runs (48 atoms, 3×3×3 k-mesh): from 51 s (4 steps) to 5.4 min (spin-polarised, 7 steps) on 16 vCPUs, summing to 26 min.", "Together these used 13 vCPU-hours.", "Its runs, timed or not, include those on the perfect crystal, but not any shared ones behind its elements' energies and its competing phases."]}}